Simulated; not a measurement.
{"formula": "Fe2NiZn", "space_group": "P4mm", "property": "relaxed structure and formation energy", "method": {"name": "r²SCAN", "program": "dft", "known_error": "On magnetic metals in our tests, it missed measured formation enthalpies by 0.08 eV per atom and volumes by 2% on average. Its competing phases and elements may have used any of our builds. Put on one zero, their energies agreed within 0.13 meV per atom in nine of ten, but about one magnetic run in fifty ended in another state."}, "notes": ["A learned potential took the relaxation's first steps, and DFT finished it. No distortion of lower symmetry was looked for, except any that an order of spins or orbitals brings, so the crystal may be unstable against one.", "The hull is built from a list of measured and predicted phases of these elements, in the same method. Most of those were relaxed by a learned potential and then loosely by DFT, which in a few left the potential's cell as it was.", "In our tests the cohesive energies of 22 transition metals missed by 0.4 eV per atom on average, and a compound carries its elements' errors in proportion.", "The states at the Fermi level are averaged over about 0.1 eV.", "A label such as Fe1 counts that element's sites, in the structure's order.", "The formation energy is relative to ferromagnetic bcc Fe, ferromagnetic fcc Ni and hcp Zn.", "Our list of phases has no other structure of this formula, so none was compared.", "r²SCAN puts the magnetic metals Cr, Fe and Co too low in energy beside many of their compounds, so one that has been made can seem unstable, most of all where that element is among its competing phases. In our tests, the formation energies of CoSb, Co₂P, Zr₂Co, HfCo₂, FeGe, FeSi and Cr₃Si lay about 0.1 to 0.2 eV per atom above measured ones, but those of Pt's alloys with Cr or Fe (CrPt₃, FePt, FePt₃ and Fe₃Pt) lay about as far below.", "r²SCAN can give a metal moments that are too large, or that the real one lacks, and can choose the wrong order."], "values": {"formation_energy_eV_per_atom": -0.055, "energy_above_hull_meV_per_atom": 76, "cohesive_energy_eV_per_atom": 3.92, "band_gap_eV": 0.0, "states_at_fermi_level_per_eV_per_atom": 0.56, "unenhanced_sommerfeld_coefficient_mJ_per_K2_per_mol_of_atoms": 1.32, "density_g_per_cm3": 8.25, "volume_Å3_per_atom": 11.86, "magnetic_order": "ferromagnetic", "kind_of_order_is_decided_in_this_method": true, "net_moment_μB_per_formula_unit": 5.96, "dimensions_of_bonding": 3, "is_polar": true, "nearest_neighbours_Å": {"Fe–Ni": 2.49, "Ni–Zn": 2.51, "Fe–Fe": 2.55}, "neighbours": {"Fe1": "8 Fe (4 at 2.55 and 4 at 2.63 Å) and 4 Zn at 2.65 Å [cuboctahedron]", "Fe2": "4 Ni at 2.49 Å and 8 Fe (4 at 2.55 and 4 at 2.63 Å) [cuboctahedron]", "Ni": "4 Fe at 2.49 Å, 4 Zn at 2.51 Å and 4 Ni at 2.55 Å [cuboctahedron]", "Zn": "4 Ni at 2.51 Å, 4 Zn at 2.55 Å and 4 Fe at 2.65 Å [cuboctahedron]"}, "lowest_mixture_of_other_formulas": [{"formula": "Fe15Ni", "space_group": "Pm-3m", "share_of_atoms": 0.533, "formation_energy_eV_per_atom": -0.029, "structure_is_by_analogy": true}, {"formula": "NiZn", "space_group": "P4/mmm", "share_of_atoms": 0.405, "formation_energy_eV_per_atom": -0.254, "structure_is_from": "the Materials Project"}, {"formula": "Ni16Zn53", "space_group": "Cmce", "share_of_atoms": 0.062, "formation_energy_eV_per_atom": -0.201, "structure_is_from": "the Materials Project"}], "energy_above_that_mixture_meV_per_atom": 76}, "structure": {"cell": {"a": 2.546, "c": 7.321}, "sites": [["Fe", "1a", 0, 0, 0], ["Fe", "1b", 0.5, 0.5, 0.2615], ["Ni", "1a", 0, 0, 0.4956], ["Zn", "1b", 0.5, 0.5, 0.7352]], "relaxed_in": "r²SCAN", "before_relaxation": {"source": "a calculated one from the Alexandria database", "space_group": "P4mm", "cell": {"a": 2.546, "c": 7.39}, "sites": [["Fe", "1a", 0, 0, 0], ["Fe", "1b", 0.5, 0.5, 0.2567], ["Ni", "1a", 0, 0, 0.49], ["Zn", "1b", 0.5, 0.5, 0.7369]]}}, "run_times": {"relaxation_and_ground_state": ["The learned potential PET-OMat, first guess at the structure, which DFT may not use (4 atoms): 9 s on 4 vCPUs (Intel Xeon).", "r²SCAN single point, 13 runs: from 10 s (4 atoms, 243 k-points, spin-polarised) to 1.9 min (8 atoms, 486 k-points, spin-polarised, light settings) on 4 vCPUs, summing to 7.1 min.", "r²SCAN single point, 6 runs (spin-polarised): from 13 s (8 atoms, 2,166 k-points) to 29 s (16 atoms, 288 k-points, light settings) on 16 vCPUs, summing to 2.0 min.", "r²SCAN relaxation (4 atoms, 768 k-points, spin-polarised, 6 steps): 33 s on 4 vCPUs (Intel Xeon).", "r²SCAN relaxation, 4 runs (spin-polarised): from 9 s (8 atoms, 400 k-points, 5 steps) to 39 s (8 atoms, 384 k-points, 8 steps) on 16 vCPUs, summing to 1.7 min.", "r²SCAN single point with band energies (4 atoms, 4,332 k-points, bands at 381 k-points, spin-polarised): 17 s on 16 vCPUs (AMD EPYC).", "Together these used 94 vCPU-minutes."]}}